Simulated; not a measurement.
{"formula": "Mg3Zr", "space_group": "P4/nmm", "property": "optical response and colour of a metal", "method": {"name": "r²SCAN", "program": "dft", "known_error": "In our tests on 21 metals, its reflectance near 633 nm missed the measured one by 4 percentage points in the median, but by 19 to 28 in copper, TiN and AuAl₂, and in an earlier test by 38 in VN."}, "notes": ["The spectrum is that of independent particles, without local fields or spin–orbit coupling. The free electrons' damping isn't calculated, but taken as 0.1 eV. The transitions between bands are smeared by 0.1 eV, and their lifetimes, which would smooth peaks and dips, are left out.", "A reflectance is a flat surface's at normal incidence, and the colour is that of its mirror reflection in daylight. They and ε are means over polarisations. The film is free-standing and has that mean ε, and the sunlight is AM1.5G. The sphere is far smaller than the wavelength, and a value for a range is a mean over photon energy.", "The lowest plasmon is taken as the first energy at which ε₁ rises through zero with an ε₂ under 2, or under 5 if that zero is sharp. The strongest peak of energy loss can lie far higher. Over 8 eV ε₁ often grazes zero, so the plasmon can be many eV wide, and another zero could have counted. Its energy hasn't been tested against measurement."], "caution": "The crystal's structure or ground state is in some doubt; see the notes after the results.", "values": {"unscreened_plasma_energy_of_free_electrons_eV": 4.94, "least_unscreened_plasma_energy_over_polarisations_eV": 3.66, "polarisation_of_plasmon_and_onset": "across c", "lowest_plasmon_eV": 12.09, "interband_onset_eV": null, "reflectance_percent": {"450 nm": 75, "550 nm": 80, "633 nm": 79, "650 nm": 79}, "permittivity_at_633_nm": {"ε1": -24, "ε2": 21}, "interband_ε2": {"0.5 eV": 48, "0.75 eV": 77, "1 eV": 101, "1.25 eV": 57, "1.5 eV": 39, "2 eV": 20, "3 eV": 6.5, "5 eV": 2.2}, "plasmonic_quality_−ε1/ε2_at_633_nm": 1.2, "colour_CIELAB": {"L*": 92, "a*": -2, "b*": 3, "C*": 3}, "sunlight_absorbed_by_an_opaque_piece_percent": 22, "daylight_through_a_10_nm_film_percent": 20, "width_of_hyperbolic_range_eV": 0.0, "absorption_of_a_small_sphere_in_water_um2_per_um3": {"400 to 700 nm": 11, "700 to 1350 nm": 2.1}, "mean_interband_ε2_from_800_to_2500_nm": 68}, "structure": {"origin_choice": 2, "cell": {"a": 3.094, "c": 19.024}, "sites": [["Mg", "2c", 0.25, 0.25, 0.0618], ["Mg", "2c", 0.25, 0.25, 0.3097], ["Mg", "2c", 0.25, 0.25, 0.8145], ["Zr", "2c", 0.25, 0.25, 0.5593]], "relaxed_in": "r²SCAN", "starting_structure": "a calculated one from the Alexandria database"}, "ground_state": {"method": "r²SCAN", "program": "dft", "energy_above_hull_meV_per_atom": 13, "magnetic_order": "none"}, "notes_on_the_results": {"notes": ["The free electrons' plasma energy is 4.94 eV (5.5 across c and 3.7 along c). The plasmon is given for light polarised across c, where the crystal conducts best. That polarisation's ε₁ first rises through zero at 0.70 eV, but with an ε₂ of 67 that is too damped to count as a plasmon. The lowest zero that is sharp, or has little loss, is the plasmon at 12.09 eV.", "Up to 8 eV, the mean ε₂ of the transitions between bands has a local peak of 103 at 1.0 eV. For light polarised across c, the ε₂ of the transitions between bands is already over 1 at 0.3 eV, the lowest energy that is looked at, so no onset is given. A clear window, in which it stays under 1 just above the plasmon, is looked for only where the plasmon lies under 5 eV.", "The absorption of a small sphere of it in water has no strong, clear peak between 0.5 and 5 eV, but rises to 206 μm² per μm³ by 5 eV. The sphere's plasmon needs ε₁ near −3.5 and a small ε₂.", "From 0.48 eV to 0.69 eV, ε₁ is negative for one polarisation and positive for another, and that is the widest of several such stretches. But to count as hyperbolic it has to be larger in size than ε₂ in both, and no such range is 0.05 eV wide. Within that stretch it comes nearest at 0.59 eV, where ε is −31 + 59i across c and 34 + 70i along c.", "The remaining notes are on the crystal's structure and ground state.", "Learned potentials relaxed some other structures of this formula and put them higher, and DFT didn't calculate them, so one may still be lower."]}, "run_times": {"this_property": ["r²SCAN single point with independent-particle optics (8 atoms, 392 k-points, 106 bands, k·p interpolation between the k-points): 73 s on 4 vCPUs (AMD EPYC)."]}}